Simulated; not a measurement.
{"material": "amorphous Al₂O₃", "defect": "interstitial Mg", "method": "These results are calculated by density functional theory, in the hybrid HSE06 unless a key names another functional. The film is modelled by 6 periodic cells, with no surface, which were chosen from 8 for a low energy and a wide gap. First the learned potential PET-MAD-S 1.6 quenched them from the melt at about 60 K/ps, with springs to keep hot anions from pairing. r²SCAN then aged each by keeping whichever of over 100 local disturbances lowered it, and r²SCAN+rVV10 relaxed it to zero stress. Plain r²SCAN then relaxed its atoms once more. Each site is a random hollow of a cell. The film only relaxes about the defect, and isn't melted or annealed with it, so an impurity that was there during growth may be bonded otherwise. The search can move the defect by a bond or more, and to another place at each charge. Our plane-wave PAW DFT code relaxed each charge at fixed volume and spin, first in r²SCAN (500 eV) from distorted starts and from the neighbouring charges' structures, and then in HSE06 (450 eV) from the best of those, at the k-point (¼, ¼, ¼), with Γ too for the band edges. Spin–orbit coupling and zero-point motion are left out. Charged cells have Kumagai and Oba's correction, and vertical levels that of Gake et al., both in our own code, with the film's dielectric constants from perturbation theory in r²SCAN, at Γ in one to three of its cells. A carrier that is trapped away from the defect gets a point charge of its own, even in a neutral cell. Where such a neutral has one pair and no spin, the defect's point charge is shifted by the dipole of the ions' moves. With a distant carrier the correction is rough, and can be off by more than the error stated below.", "known_error": "In our tests, mostly on vacancies, H and main-group guests in oxides and nitrides, a site's thermodynamic level in HSE06 moved by 0.05 eV in VASP at the same structures (root mean square), by 0.2 in a cell four times as large, and by 0.2 with 60% more starts, which moved a mean of six sites by 0.1. Most hardly moved, and a few by 1 eV or more. Those starts moved HSE06's vertical levels by 0.4 eV, and formation energies in both HSE06 and r²SCAN by 0.2, apart from two sites in Si₃N₄. Where we compared them, HSE06's gaps of such cells lay from about 1.5 eV under measured ones (SiO₂ and AlN) to about 1 over (Nb₂O₅), so whether a level near an edge is in a real film's gap isn't settled.", "check_against_measurements": "In HSE06, eleven vertical levels in amorphous oxides were 0.9 eV from measured absorption, photoemission and detrapping energies (root mean square), which misses our bar of 0.6, though an absorption also has the attraction that these leave out. The error in a change was 1.2 eV, against 2.1 for predicting none. HSE06's thermodynamic levels in two silicate glasses failed against redox potentials in melts: under 80% of pairs were in order, and changes were worse than predicting none. A melt compensates each charge and these cells don't, and the errors follow the defect's charge, by about 1 eV for each unit.", "definitions": "A level is the Fermi level at which two relaxed charges are equal in energy, whatever barrier lies between them. A vertical level keeps the atoms of its first charge, and has no attraction between electron and hole. Each method's edges are its own highest filled and lowest empty levels of the same cell with nothing added. They can be tail states, and they and the film's own traps can lie on the miscoordinated atoms that a fast quench leaves. U is the level at which a charge gains an electron less that at which it loses one. It is given only at sites where every carrier is on or beside the defect, and the spin on the Mg changes in both steps with no bond between anions made or broken, so its mean needn't be the difference of the mean levels. A carrier counts as spread if under about half of it lies in a sphere of 15 atoms' volume. So small a cell can't hold a shallow, hydrogen-like state. A state with no unpaired electron is spin-restricted. Each method has its own state of each charge, which is the lowest that it found before any correction, except that one with a spread carrier has to be 0.7 eV lower to count, and one with a carrier trapped elsewhere 0.5 eV. Charges that weren't tried can be lower, as the film itself can trap further carriers. A bond is any contact within 0.45 Å of the covalent radii's sum that no third atom bridges at over 80°. But two cations, or two anions, that have two N or O neighbours in common count as bonded only if they share a filled orbital near the gap. Formation energies have the Fermi level at the method's own valence edge, and exchange atoms with hcp Mg. They leave out what the glass itself gained, where undoing the defect shows a gain. If the Mg held all the change, its formal valence would be the charge. An atom's spin or share is that in its Voronoi cell. Where a state lists contacts between the film's cations, two that have an N or O neighbour in common appear only if they share a filled orbital near the gap. A real bond can be missing from that list.", "charges_tried": ["+2", "+1", "0"], "site": "4 of 6", "place_angstrom": [4.72, 4.71, 2.32], "the_host_cells_atoms_by_number_of_bonds_in_r2scan": {"Al": {"4": 21, "5": 19, "6": 4}, "O": {"2": 3, "3": 55, "4": 8}}, "structure_before_relaxing_made_from_the_r2scan_host": {"lattice_angstrom": [[10.424, -0.027, -0.093], [-0.027, 10.313, 0.183], [-0.093, 0.183, 10.787]], "positions_angstrom": {"Al1": [9.85, 7.89, 7.23], "Al2": [8.38, 10.27, 3.46], "Al3": [8.18, 6.14, 5.24], "Al4": [0.93, 5.05, 7.98], "Al5": [5.69, 5.9, 3.45], "Al6": [1.79, 2.8, 6.66], "Al7": [2.08, 7.62, 9.2], "Al8": [0.08, 8.21, 1.06], "Al9": [9.79, 3.28, 1.02], "Al10": [8.71, 2.98, 4.95], "Al11": [10.12, 2.55, 9.22], "Al12": [8.47, 6.77, 2.45], "Al13": [10.08, 0.54, 0.66], "Al14": [3.24, 4.98, 10.33], "Al15": [7.33, 9.26, 1.21], "Al16": [2.07, 2.69, 1.3], "Al17": [3.7, 8.1, 3.71], "Al18": [0.57, 10.31, 8.27], "Al19": [4.55, 8.71, 7.82], "Al20": [1.11, 3.77, 4.0], "Al21": [7.0, 4.53, 1.14], "Al22": [7.27, 2.22, 7.83], "Al23": [0.56, 6.94, 4.16], "Al24": [3.09, 0.66, 7.78], "Al25": [1.94, 8.87, 6.0], "Al26": [5.42, 0.74, 9.89], "Al27": [2.8, 9.81, 0.2], "Al28": [8.32, 0.25, 6.35], "Al29": [4.83, 7.76, 10.85], "Al30": [5.78, 5.76, 9.36], "Al31": [1.36, 9.85, 2.83], "Al32": [8.49, 5.01, 8.98], "Al33": [4.83, 2.98, 2.82], "Al34": [5.96, 4.3, 5.68], "Al35": [7.58, 2.14, 2.01], "Al36": [8.29, 9.9, 9.42], "Al37": [4.92, 10.07, 2.38], "Al38": [0.58, 5.84, 0.12], "Al39": [6.44, 8.54, 5.09], "Al40": [7.16, 7.53, 7.83], "Al41": [3.32, 6.19, 6.44], "Al42": [2.79, 5.4, 2.52], "Al43": [4.75, 3.17, 8.2], "Al44": [2.83, 1.24, 3.98], "O45": [5.56, 4.17, 3.92], "O46": [1.97, 10.01, 4.57], "O47": [4.52, 1.31, 3.33], "O48": [7.72, 4.46, 5.35], "O49": [6.88, 5.97, 2.14], "O50": [10.33, 3.52, 5.09], "O51": [4.58, 10.24, 8.76], "O52": [5.96, 8.41, 6.79], "O53": [3.22, 9.2, 2.4], "O54": [8.24, 1.85, 3.64], "O55": [3.39, 2.39, 7.51], "O56": [9.81, 0.73, 9.14], "O57": [4.82, 5.53, 5.99], "O58": [9.09, 9.28, 0.43], "O59": [5.7, 8.5, 1.32], "O60": [8.51, 8.28, 8.72], "O61": [3.24, 8.37, 10.4], "O62": [0.69, 3.5, 2.28], "O63": [7.19, 5.14, 10.3], "O64": [3.4, 7.29, 7.88], "O65": [0.7, 7.7, 10.39], "O66": [2.95, 3.34, 10.73], "O67": [8.33, 1.98, 6.3], "O68": [3.35, 9.64, 6.79], "O69": [8.52, 3.22, 8.68], "O70": [0.81, 8.07, 2.81], "O71": [9.85, 5.92, 7.98], "O72": [3.28, 3.71, 2.51], "O73": [7.43, 0.41, 7.87], "O74": [9.67, 6.57, 1.18], "O75": [8.33, 7.39, 6.39], "O76": [7.07, 5.76, 8.03], "O77": [0.75, 3.31, 8.11], "O78": [4.43, 4.73, 8.86], "O79": [4.77, 5.8, 0.14], "O80": [2.07, 4.93, 6.65], "O81": [6.86, 10.19, 10.44], "O82": [9.73, 9.74, 6.96], "O83": [2.08, 0.24, 9.22], "O84": [9.32, 6.28, 3.92], "O85": [8.41, 3.87, 1.92], "O86": [2.13, 5.55, 0.95], "O87": [8.74, 1.76, 0.73], "O88": [8.11, 8.49, 2.66], "O89": [1.13, 9.77, 0.95], "O90": [5.97, 3.09, 6.9], "O91": [7.7, 9.79, 5.05], "O92": [1.84, 5.76, 9.33], "O93": [1.09, 8.53, 7.98], "O94": [2.3, 2.68, 4.87], "O95": [6.9, 0.36, 2.12], "O96": [0.58, 2.12, 0.19], "O97": [2.08, 1.26, 2.37], "O98": [9.89, 4.59, 10.34], "O99": [0.5, 7.74, 5.73], "O100": [5.18, 9.02, 3.98], "O101": [2.96, 7.53, 5.2], "O102": [1.43, 1.04, 6.93], "O103": [5.89, 2.27, 9.2], "O104": [5.72, 7.63, 9.23], "O105": [1.58, 5.5, 3.81], "O106": [10.02, 0.15, 2.51], "O107": [4.37, 0.39, 0.47], "O108": [6.69, 6.85, 4.54], "O109": [6.06, 3.04, 1.57], "O110": [4.11, 6.49, 2.99], "Mg111": [4.72, 4.71, 2.32]}}, "gap_in_hse06_ev": 5.44, "gap_in_r2scan_ev": 4.34, "levels": [{"charges": "+2/+1", "above_valence_edge_in_hse06_ev": 4.58, "below_conduction_edge_in_hse06_ev": 0.86, "above_valence_edge_in_r2scan_ev": 3.67, "notes_on_hse06": ["Here a carrier lies mainly on the film's atoms beyond the defect's first neighbours at charge +1, in a trap that the film has anyway or that the defect made."]}, {"charges": "+1/0", "above_valence_edge_in_hse06_ev": 3.51, "below_conduction_edge_in_hse06_ev": 1.93, "above_valence_edge_in_r2scan_ev": 2.77, "notes_on_hse06": ["Here a carrier lies mainly on the film's atoms beyond the defect's first neighbours at charge +1 and 0, in a trap that the film has anyway or that the defect made."]}, {"charges": "+2/0", "above_valence_edge_in_hse06_ev": 4.04, "below_conduction_edge_in_hse06_ev": 1.4, "above_valence_edge_in_r2scan_ev": 3.22, "notes_on_hse06": ["Here a carrier lies mainly on the film's atoms beyond the defect's first neighbours at charge 0, in a trap that the film has anyway or that the defect made."]}], "states_in_hse06": [{"charge": "+2", "unpaired_electrons": 0, "lowest_of_the_charges_tried_at_fermi_levels": "below 4.04 eV", "formation_energy_in_r2scan_ev": -5.85, "correction_included_in_hse06_ev": 1.12, "bonds_of_the_added_Mg": "O at 1.89, O at 1.92, O at 2.10, O at 2.13, O at 2.34 Å", "unpaired_electrons_tried_in_either_method": [0], "starts": {"HSE06": 1, "r²SCAN": 8}, "largest_force_ev_per_angstrom": 0.02, "relaxed_positions_of_atoms_that_moved_over_0.15_angstrom": {"Al5": [5.64, 6.08, 3.33], "Al6": [1.59, 2.71, 6.56], "Al17": [3.56, 8.29, 3.7], "Al26": [5.62, 0.55, 9.62], "Al33": [4.78, 3.09, 2.91], "Al43": [4.51, 3.62, 7.57], "O45": [5.53, 4.35, 3.9], "O46": [2.2, 9.86, 4.44], "O50": [10.46, 3.33, 5.2], "O53": [3.3, 9.32, 2.21], "O55": [3.29, 2.43, 7.4], "O57": [4.61, 5.05, 6.36], "O66": [2.98, 3.39, 10.89], "O78": [4.47, 4.52, 9.08], "O81": [6.93, 10.02, 10.41], "O107": [4.51, 0.54, 0.29], "O108": [6.56, 6.78, 4.65], "O110": [4.02, 6.63, 2.97], "Mg111": [4.84, 2.59, -0.18]}}, {"charge": "+1", "unpaired_electrons": 1, "carriers": "some trapped elsewhere in the film", "formation_energy_in_r2scan_ev": -2.18, "correction_included_in_hse06_ev": 0.52, "bonds_of_the_added_Mg": "O at 1.90, O at 1.93, O at 2.05, O at 2.10, O at 2.49 Å", "atoms_with_most_spin": [{"atom": "Al34", "spin": 0.32, "from_the_added_atom_angstrom": 5.6, "bonds": "O at 1.80, O at 1.82, O at 1.84, O at 1.84 Å"}, {"atom": "Al33", "spin": 0.27, "from_the_added_atom_angstrom": 3.2, "bonds": "O at 1.80, O at 1.80, O at 1.80, O at 1.88 Å"}, {"atom": "O45", "spin": 0.1, "from_the_added_atom_angstrom": 4.3, "bonds": "Al at 1.75, Al at 1.80, Al at 1.84 Å"}], "other_minima": [{"uncorrected_energy_over_this_in_hse06_ev": 0.2, "unpaired_electrons": 1}, {"uncorrected_energy_over_this_in_hse06_ev": 0.66, "unpaired_electrons": 1, "carriers": "on or beside the defect"}], "unpaired_electrons_tried_in_either_method": [1], "starts": {"HSE06": 3, "r²SCAN": 15}, "largest_force_ev_per_angstrom": 0.043, "relaxed_positions_of_atoms_that_moved_over_0.15_angstrom": {"Al5": [5.65, 6.34, 3.18], "Al6": [1.63, 2.73, 6.56], "Al17": [3.49, 8.34, 3.68], "Al26": [5.64, 0.54, 9.6], "Al33": [4.84, 3.09, 3.06], "Al34": [5.92, 4.05, 5.35], "Al43": [4.54, 3.66, 7.54], "O45": [5.5, 4.65, 3.65], "O46": [2.23, 9.83, 4.42], "O47": [4.52, 1.32, 3.16], "O48": [7.71, 4.42, 5.2], "O49": [6.96, 6.17, 2.0], "O50": [10.42, 3.39, 5.18], "O51": [4.61, 10.2, 8.6], "O53": [3.27, 9.34, 2.15], "O57": [4.61, 4.98, 6.24], "O66": [3.01, 3.37, 10.88], "O78": [4.47, 4.56, 9.04], "O81": [6.91, 9.94, 10.39], "O103": [6.0, 2.2, 9.29], "O107": [4.53, 0.51, 0.26], "O110": [3.97, 6.74, 2.88], "Mg111": [4.88, 2.54, -0.1]}}, {"charge": "0", "unpaired_electrons": 0, "carriers": "some trapped elsewhere in the film", "lowest_of_the_charges_tried_at_fermi_levels": "above 4.04 eV", "formation_energy_in_r2scan_ev": 0.59, "correction_included_in_hse06_ev": 0.41, "bonds_of_the_added_Mg": "O at 1.91, O at 1.92, O at 1.96, O at 2.12, O at 2.51 Å", "shortest_new_or_shortened_unbridged_contacts_between_the_films_cations": ["Al33–Al34 at 2.54 Å"], "trapped_pairs": [{"what": "a pair of electrons", "mainly_on": [{"atom": "Al34", "share": 0.36, "from_the_added_atom_angstrom": 5.6, "bonds": "O at 1.80, O at 1.84, O at 1.90, Al at 2.54 Å"}, {"atom": "Al33", "share": 0.26, "from_the_added_atom_angstrom": 3.2, "bonds": "O at 1.86, O at 1.86, O at 1.91, O at 1.91, Al at 2.54 Å"}]}], "unpaired_electrons_tried_in_either_method": [0, 2], "starts": {"HSE06": 1, "r²SCAN": 32}, "largest_force_ev_per_angstrom": 0.023, "relaxed_positions_of_atoms_that_moved_over_0.15_angstrom": {"Al3": [8.0, 6.12, 5.04], "Al5": [5.71, 6.72, 2.67], "Al6": [1.59, 2.71, 6.56], "Al8": [0.23, 8.28, 1.03], "Al12": [8.7, 6.87, 2.4], "Al16": [2.0, 2.83, 1.43], "Al17": [3.45, 8.41, 3.69], "Al21": [6.84, 4.65, 1.37], "Al26": [5.68, 0.51, 9.6], "Al33": [4.92, 3.26, 3.05], "Al34": [5.88, 3.91, 5.31], "Al36": [8.36, 9.77, 9.43], "Al37": [4.97, 10.26, 2.38], "Al43": [4.5, 3.68, 7.5], "O45": [5.47, 4.96, 2.51], "O46": [2.23, 9.9, 4.44], "O47": [4.52, 1.4, 3.19], "O48": [7.64, 4.41, 5.14], "O49": [7.23, 6.37, 1.7], "O51": [4.64, 10.21, 8.57], "O53": [3.29, 9.44, 2.15], "O55": [3.29, 2.45, 7.39], "O57": [4.61, 4.99, 6.21], "O59": [5.7, 8.29, 1.44], "O61": [3.31, 8.45, 10.29], "O63": [7.05, 4.93, 10.4], "O66": [3.05, 3.37, 10.91], "O70": [0.98, 8.14, 2.84], "O72": [3.16, 3.74, 2.71], "O74": [9.94, 6.64, 1.25], "O75": [8.27, 7.25, 6.33], "O78": [4.45, 4.53, 9.02], "O79": [4.69, 5.91, 0.05], "O81": [6.85, 9.77, 10.41], "O85": [8.28, 3.86, 2.01], "O88": [8.23, 8.56, 2.73], "O98": [9.82, 4.7, 10.43], "O100": [5.08, 9.14, 3.94], "O103": [6.05, 2.16, 9.32], "O107": [4.58, 0.47, 0.26], "O108": [6.57, 6.94, 4.29], "O109": [5.99, 2.86, 1.52], "O110": [3.91, 6.88, 2.88], "Mg111": [4.93, 2.53, -0.09]}}]}